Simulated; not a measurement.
{"formula": "SrAu2Sn2", "space_group": "I4/mmm", "property": "Bader charges", "method": {"name": "r²SCAN, with Bader's analysis of the density", "program": "our DFT code", "known_error": "In our tests on over 100 crystals, our DFT code's and VASP's mean charges of an element differed by 0.01 e in the median, and by about 0.3 e at most, in perchlorates, where our DFT code's match a calculation with all the electrons."}, "notes": ["A Bader charge is not an oxidation state: in a salt it's usually smaller, and in an alloy it also counts how the atoms share the space.", "Our own script averages the atoms' charges, and gives any maximum of the density on a bond between two like atoms of a non-metal or metalloid to those atoms.", "Electrons between the atoms, as in an electride, count as an atom's unless the density has a maximum there.", "The values leave out spin–orbit coupling."], "caution": "The crystal's structure or ground state is in some doubt; see the notes after the results.", "structure": {"cell": {"a": 4.813, "c": 11.045}, "sites": [["Sr", "2a", 0, 0, 0], ["Au", "4d", 0, 0.5, 0.25], ["Sn", "4e", 0, 0, 0.3711]], "relaxed_in": "r²SCAN", "starting_structure": "a calculated one from the Open Quantum Materials Database"}, "values": {"mean_charges_e": {"Sr": 1.46, "Au": -0.88, "Sn": 0.15}, "mean_basin_volumes_Å3": {"Sr": 20.9, "Au": 27.7, "Sn": 25.8}}, "ground_state": {"method": "r²SCAN", "program": "our DFT code", "energy_above_hull_meV_per_atom": 40, "magnetic_order": "none"}, "notes_on_the_results": {"notes": ["The remaining notes are on the crystal's structure and ground state.", "The crystal lies 40 meV per atom above another structure of this formula, one from the Materials Project in space group P4/nmm."]}, "run_times": {"this_property": ["Our DFT code, r²SCAN single point with Bader charges (5 atoms, 864 k-points): 33 s on 4 vCPUs (Intel Xeon)."]}}